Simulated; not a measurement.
{"formula": "MgFe2Pd8", "space_group": "C2/m", "property": "orbital make-up of the electronic states", "method": {"name": "r²SCAN, with Löwdin's projections of the states", "program": "our DFT code", "known_error": "In our tests on 61 crystals, our DFT code and VASP agreed within 0.05 eV on a centre and 1 point on a share nine times in ten, but another choice of orbitals often changes a share by 10 to 60% of itself, and typically moves a centre by 0.1 eV, or by 0.3 for an early metal's d and 0.7 for a metal's p."}, "notes": ["Our DFT code projects the states on free atoms' orbitals, made orthogonal by Löwdin's method, and our own script averages over energy, so counts and shares are approximate.", "A shell's centre is the mean energy of the middle 80% of its filled states, over all its element's atoms, and its marks are the means around their 10% and 90% points. Its count includes its share of the bonds, so a formally empty shell has one too.", "Energies are from the Fermi level, and states are counted down to −12 eV. A shell may have gaps between its marks, so its centre is a mean and needn't be a level. Weight in a distant band can pull a mark far out, and the centre too.", "Densities of states are of both spins, and are converged to about 5%, except beside narrow peaks and in dips. Those at the Fermi level are averaged over about 0.1 eV, so beside a steep edge they take in its tail.", "The rest of the states lies in shells that aren't named, such as most elements' outer s, or in no orbital, as between the atoms. Most metals' empty p shells aren't projected on, so their neighbours' counts and shares take in part of that weight.", "The remaining notes are on the crystal's structure and ground state.", "r²SCAN puts the magnetic metals Cr, Fe and Co too low in energy beside many of their compounds, so one that has been made can seem unstable, most of all where that element is among its competing phases.", "r²SCAN can give a metal moments that are too large, or that the real one lacks, and can choose the wrong order."], "values": {"filled_shells": {"Fe 3d": {"electrons_per_atom": 6.4, "centre_eV": -3.94, "lower_mark_eV": -5.5, "upper_mark_eV": -1.2}, "Pd 4d": {"electrons_per_atom": 9.4, "centre_eV": -2.85, "lower_mark_eV": -4.8, "upper_mark_eV": -1.0}}, "states_at_the_fermi_level_per_eV_per_atom": 0.53, "mean_states_per_eV_per_atom_in_ranges_from_the_fermi_level": {"−1.5 to 0 eV": 1.13, "−0.3 to 0 eV": 0.59, "0 to 0.3 eV": 0.53, "0 to 1.5 eV": 0.68}, "shares_at_the_fermi_level_percent": {"Pd 4d": 43, "Fe 3d": 32, "the rest": 25}, "states_at_the_fermi_level_per_eV_per_atom_of_its_element": {"Fe 3d": 0.93, "Pd 4d": 0.31}}, "structure": {"cell": {"a": 13.761, "b": 3.967, "c": 6.173, "beta": 106.55}, "sites": [["Mg", "2a", 0, 0, 0], ["Fe", "4i", 0.276, 0, 0.3479], ["Pd", "4i", 0.1011, 0, 0.4655], ["Pd", "4i", 0.1809, 0, 0.9208], ["Pd", "4i", 0.3536, 0, 0.7949], ["Pd", "4i", 0.4551, 0, 0.2726]], "relaxed_in": "r²SCAN", "starting_structure": "a calculated one from the Alexandria database"}, "ground_state": {"method": "r²SCAN", "program": "our DFT code", "energy_above_hull_meV_per_atom": 10, "magnetic_order": "ferromagnetic"}, "notes_on_the_results": {"notes": ["Within 1.5 eV of the Fermi level the density of states, per eV and atom and averaged over about 0.1 eV, is highest (1.86) at the lower end of that range. Within 1.5 eV of the Fermi level it is lowest (0.44) at the upper end of that range."]}, "run_times": {"this_property": ["Our DFT code, r²SCAN single point with density of states (11 atoms, 486 k-points, 3,179-point k-mesh for the density of states, spin-polarised): 2.9 min on 16 vCPUs (AMD EPYC)."]}}